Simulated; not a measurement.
{"formula": "Li2Mn3GaO8", "space_group": "C2/m", "property": "band gap and magnetic moments under pressure", "method": {"name": "r²SCAN+U (U = 1.7 eV on Mn), from cells of slightly less and more volume with the shape and atoms relaxed, at 0 K", "program": "dft", "known_error": "In our tests of r²SCAN on nine mostly stiff crystals without moments, the gap's dE/d ln V was on average 1.0 eV from the measured one and its dE/dP 7 meV per GPa, though a soft crystal's error per GPa can be many times that, and those tests say nothing of a magnet's slopes."}, "notes": ["The remaining notes are on the crystal's structure and ground state.", "In our tests on oxides, the gap in r²SCAN with a U missed measured ones by 0.5 eV on average, and was about as often too wide as too narrow.", "r²SCAN+U can choose the wrong magnetic order, or give one to a crystal that really has none."], "caution": "Some of these results are doubtful; see the notes after them.", "values": {"gap_slope_with_pressure_meV_per_GPa": -5.1, "gap_slope_with_log_volume_eV": 0.69, "least_direct_gap_slope_with_log_volume_eV": null, "log_moment_slope_with_log_volume": 0.34, "hydrostatic_bulk_modulus_GPa": 137}, "structure": {"cell": {"a": 10.114, "b": 5.714, "c": 5.784, "beta": 123.23}, "sites": [["Li", "4i", 0.3869, 0, 0.1331], ["Mn", "2a", 0, 0, 0], ["Mn", "4f", 0.25, 0.25, 0.5], ["Ga", "2c", 0, 0, 0.5], ["O", "4i", 0.2373, 0, 0.7109], ["O", "4i", 0.259, 0, 0.2928], ["O", "8j", 0.0238, 0.2275, 0.2681]], "relaxed_in": "r²SCAN+U (U = 1.7 eV on Mn)", "starting_structure": "a calculated one from the Materials Project"}, "ground_state": {"method": "r²SCAN+U", "program": "dft", "energy_above_hull_meV_per_atom": 5, "band_gap_eV": 0.98, "magnetic_order": "antiferromagnetic"}, "notes_on_the_results": {"notes": ["With 2% less and more volume (steps of 0.02 in ln V), and the shape and atoms relaxed, in the same magnetic order, the pressure changes by +2.85 and −2.61 GPa, which is a bulk modulus of 137 GPa. Each 1% of volume changes a by 0.32%, b by 0.31% and c by 0.34%, and the angles too.", "The r²SCAN+U gap changes by −14 meV when squeezed and by +13 meV when stretched, so dE/d ln V is 0.69 eV and dE/dP is −5.1 meV per GPa.", "The least direct gap changes by −36 meV when squeezed and by +19 meV when stretched. Those make no single slope. The squeezed side alone gives a dE/d ln V of 1.78 eV and the stretched side 0.93, and neither counts as a result.", "The integral of the spin density's size, which is 0.77 μB per atom, changes by −0.65% when squeezed and by +0.69% when stretched, so d ln m/d ln V is 0.34.", "A slope of under 1 eV in the volume is within the method's error, so even its sign is unsure."]}, "run_times": {"this_property": ["r²SCAN+U relaxation in a fixed cell, 7 runs (28 atoms, 160 k-points, spin-polarised): from 23 s (3 steps) to 66 s (5 steps) on 16 vCPUs, summing to 6.3 min.", "r²SCAN+U single point with band energies, 3 runs (28 atoms, 160 k-points, bands at 40 k-points, spin-polarised): 38 to 43 s each on 16 vCPUs (Intel Xeon), summing to 2.0 min.", "Together these used 2.2 vCPU-hours."]}}